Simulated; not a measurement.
{"formula": "K3Sr(PO4)2", "space_group": "C2/m", "property": "electric field gradients and quadrupole couplings", "method": {"name": "r²SCAN", "program": "dft", "known_error": "In our tests on 74 crystals, none a known magnet or with a U, 83 quadrupole couplings lay typically 10% from the measured ones, but small ones can be far off, and in four salts with nearly degenerate d orbitals Fe's Mössbauer splittings were mostly 1.6 to 3 times too large."}, "notes": ["The gradients are for atoms at rest. Vzz is the tensor's principal value of largest size. A coupling is the size of eQVzz/h, for the isotope's tabulated quadrupole moment Q (Stone, IAEA, INDC(NDS)-0833, 2021). A site's number counts its element's sites in the structure's order.", "The gradients are those of the magnetic state, whose order, uneven filling of the orbitals or slight distortion can give a site a gradient or an asymmetry that the structure's symmetry forbids. Where it makes a site's atoms differ, the largest is given. An NQR line leaves out the hyperfine field of that order, which would split it.", "The remaining notes are on the crystal's structure and ground state.", "Where the moments lie on non-metals, the gap in r²SCAN can be far narrower than a hybrid functional's.", "r²SCAN can choose the wrong magnetic order, or give one to a crystal that really has none."], "caution": "Some of these results are doubtful; see the notes after them.", "values": {"sites": {"K1": {"Vzz_1e21_V_per_m2": 1.65, "asymmetry": 0.07, "Vzz_axis": "at 64° to its shortest bond (to O)", "isotope": "39K", "quadrupole_coupling_size_MHz": 2.4, "highest_NQR_line_MHz": 1.2}, "K2": {"Vzz_1e21_V_per_m2": 1.17, "asymmetry": 0.94, "Vzz_axis": "at 65° to its shortest bond (to O)", "isotope": "39K", "quadrupole_coupling_size_MHz": 1.71, "highest_NQR_line_MHz": 0.971}, "Sr": {"Vzz_1e21_V_per_m2": -3.03, "asymmetry": 0.56, "isotope": "87Sr", "quadrupole_coupling_size_MHz": 22.3, "highest_NQR_line_MHz": 3.62}, "P": {"Vzz_1e21_V_per_m2": 0.81, "asymmetry": 0.19}, "O1": {"Vzz_1e21_V_per_m2": 7.17, "asymmetry": 0.58, "isotope": "17O", "quadrupole_coupling_size_MHz": 4.44, "highest_NQR_line_MHz": 1.26}, "O2": {"Vzz_1e21_V_per_m2": -10.5, "asymmetry": 0.49, "isotope": "17O", "quadrupole_coupling_size_MHz": 6.49, "highest_NQR_line_MHz": 1.87}, "O3": {"Vzz_1e21_V_per_m2": 7.72, "asymmetry": 0.11, "isotope": "17O", "quadrupole_coupling_size_MHz": 4.78, "highest_NQR_line_MHz": 1.43}}}, "structure": {"cell": {"a": 10.132, "b": 5.82, "c": 7.472, "beta": 96.3}, "sites": [["K", "2a", 0, 0, 0], ["K", "4i", 0.3306, 0, 0.3064], ["Sr", "2c", 0, 0, 0.5], ["P", "4i", 0.345, 0, 0.7663], ["O", "4i", 0.1923, 0, 0.7358], ["O", "4i", 0.3807, 0, 0.9747], ["O", "8j", 0.0991, 0.2842, 0.3169]], "relaxed_in": "r²SCAN", "starting_structure": "a calculated one from the Alexandria database"}, "ground_state": {"method": "r²SCAN", "program": "dft", "energy_above_hull_meV_per_atom": 69, "magnetic_order": "antiferromagnetic", "kind_of_order_is_decided_in_this_method": false}, "notes_on_the_results": {"notes": ["Where the asymmetry is near 1, Vzz's sign and axis say little.", "The remaining notes are on the crystal's structure and ground state.", "The crystal's relaxation began in space group P-3m1 with 14 atoms in the primitive cell, and didn't keep that symmetry.", "The magnetic order is undecided, since the lowest states are too close to rank with confidence.", "The gap depends on the order: in r²SCAN and on the same k-points, another state, with a net moment of 1.0 μB per formula unit, has a gap that is 0.12 eV narrower."]}, "run_times": {"this_property": ["r²SCAN single point with electric field gradients (28 atoms, 192 k-points, spin-polarised): 84 s on 16 vCPUs (Intel Xeon)."]}}